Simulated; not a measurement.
{"formula": "Ca2RhNbO6", "space_group": "P2_1/c", "property": "relaxed structure and formation energy", "method": {"name": "r²SCAN", "program": "dft", "known_error": "On oxides and halides in our tests, it missed measured formation enthalpies by 0.07 eV per atom and volumes by 1% on average. Its competing phases and elements may have used any of our builds. Put on one zero, their energies agreed within 0.13 meV per atom in nine of ten, but about one magnetic run in fifty ended in another state."}, "notes": ["A learned potential took the relaxation's first steps, and DFT finished it. No distortion of lower symmetry was looked for, except any that an order of spins or orbitals brings, so the crystal may be unstable against one.", "The hull is built from a list of measured and predicted phases of these elements, in the same method. Most of those were relaxed by a learned potential and then loosely by DFT, which in a few left the potential's cell as it was.", "In our tests the cohesive energies of 22 transition metals missed by 0.4 eV per atom on average, and a compound carries its elements' errors in proportion.", "A label such as O1 counts that element's sites, in the structure's order.", "The formation energy is relative to fcc Ca, fcc Rh, bcc Nb and O₂ molecules.", "Our list of phases has no other structure of this formula, so none was compared.", "In our tests on compounds of Rh, Ir, Pd, Pt or Au with oxygen or a halogen, the gap in r²SCAN was typically 30 to 50% narrower than HSE06's, which may itself be too wide."], "values": {"formation_energy_eV_per_atom": -2.679, "energy_above_hull_meV_per_atom": 0, "cohesive_energy_eV_per_atom": 5.99, "band_gap_eV": 1.36, "gap_is_direct": false, "least_direct_gap_eV": 1.39, "density_g_per_cm3": 5.28, "volume_Å3_per_atom": 11.7, "magnetic_order": "none", "dimensions_of_bonding": 3, "is_polar": false, "nearest_neighbours_Å": {"Nb–O": 1.98, "Rh–O": 2.03, "Ca–O": 2.33}, "neighbours": {"Ca": "8 O at 2.33 to 2.76 Å [1 more O at 3.17 Å]", "Rh": "6 O (2 at 2.03 and 4 at 2.04 Å) [RhO₆ octahedron]", "Nb": "6 O at 1.98 Å [NbO₆ octahedron]", "O1": "1 Nb at 1.98 Å, 1 Rh at 2.04 Å (Nb–O–Rh 151°) and 3 Ca (1 at 2.36, 1 at 2.60 and 1 at 2.67 Å)", "O2": "1 Nb at 1.98 Å, 1 Rh at 2.04 Å (Nb–O–Rh 150°) and 3 Ca (1 at 2.36, 1 at 2.57 and 1 at 2.76 Å)", "O3": "1 Nb at 1.98 Å, 1 Rh at 2.03 Å (Nb–O–Rh 150°) and 2 Ca at 2.33 and 2.41 Å"}, "shortest_distances_of_other_pairs_Å": {"Ca–Rh": 3.14, "Ca–Nb": 3.17, "Ca–Ca": 3.79, "Rh–Nb": 3.87}, "lowest_mixture_of_other_formulas": [{"formula": "Ca4Nb2O9", "space_group": "P2_1/c", "share_of_atoms": 0.375, "formation_energy_eV_per_atom": -3.243, "structure_is_from": "the Materials Project"}, {"formula": "CaRh2O4", "space_group": "Pnma", "share_of_atoms": 0.35, "formation_energy_eV_per_atom": -1.662, "structure_is_from": "the Materials Project"}, {"formula": "Ca2Nb2O7", "space_group": "P2_1", "share_of_atoms": 0.275, "formation_energy_eV_per_atom": -3.2, "structure_is_from": "the Materials Project"}], "energy_above_that_mixture_meV_per_atom": -1}, "structure": {"cell": {"a": 5.419, "b": 5.578, "c": 9.404, "beta": 124.6}, "sites": [["Ca", "4e", 0.2341, 0.0534, 0.7476], ["Rh", "2a", 0, 0, 0], ["Nb", "2d", 0.5, 0, 0.5], ["O", "4e", 0.1598, 0.2, 0.455], ["O", "4e", 0.2523, 0.7093, 0.4504], ["O", "4e", 0.3456, 0.0276, 0.253]], "relaxed_in": "r²SCAN", "before_relaxation": {"source": "a calculated one from the Alexandria database", "space_group": "P2_1/c", "cell": {"a": 5.481, "b": 5.655, "c": 9.512, "beta": 124.52}, "sites": [["Ca", "4e", 0.2329, 0.0548, 0.7471], ["Rh", "2a", 0, 0, 0], ["Nb", "2d", 0.5, 0, 0.5], ["O", "4e", 0.1565, 0.1991, 0.4537], ["O", "4e", 0.2507, 0.7083, 0.4481], ["O", "4e", 0.349, 0.0297, 0.2525]]}}, "notes_on_the_results": {"notes": ["Through its 8 O, Ca shares faces with 1 Rh and 1 Nb, edges with 4 Ca, 2 Rh and 2 Nb, and corners with 6 Ca, 1 Rh and 1 Nb. Through its 6 O, Rh shares faces with 2 Ca, edges with 4 Ca, and corners with 2 Ca and 6 Nb. Through its 6 O, Nb shares faces with 2 Ca, edges with 4 Ca, and corners with 2 Ca and 6 Rh.", "The relaxed crystal is itself among the listed phases, one from Alexandria.", "No moments survive from a start with parallel spins.", "The band gap is indirect, from a point near k = (0.39, 0.4, −0.37) to Γ. The least direct gap lies at Γ. Here k is in the reciprocal axes of the conventional cell."]}, "run_times": {"relaxation_and_ground_state": ["The learned potential PET-MAD, first guess at the structure, which DFT may not use (20 atoms): 8 s on 4 vCPUs (AMD EPYC).", "r²SCAN single point (20 atoms, 36 k-points, spin-polarised): 17 s on 4 vCPUs (AMD EPYC).", "r²SCAN single point (20 atoms, 168 k-points): 10 s on 16 vCPUs (AMD EPYC).", "r²SCAN relaxation (20 atoms, 36 k-points, 5 steps): 12 s on 16 vCPUs (AMD EPYC).", "r²SCAN single point with band energies, 3 runs (20 atoms, 36 k-points): from 8 s (bands at 62 k-points) to 14 s (bands at 97 k-points) on 16 vCPUs (AMD EPYC), summing to 31 s.", "Together these used 16 vCPU-minutes."]}}